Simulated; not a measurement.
{"material": "amorphous Ti₀.₈Ba₀.₂O₁.₈ on GaN", "family": "amorphous insulators on GaN and silicon carbide", "design": {"channel": "GaN", "host": "Ti", "guest": "Ba", "share": 0.2, "nitrogen": 0}, "what": "one cell of amorphous Ti₀.₈Ba₀.₂O₁.₈", "formula": "Ba7Ti28O63", "method": "Quenched from the melt with the learned potential PET-MAD, which also gave the vibrations, and relaxed with its cell in r²SCAN (our DFT code). The gap with vibrations is from one snapshot, so its difference from the gap at rest is noisy. A gap is at Γ. It passes over one filled level for every 20 anions, and up to as many empty ones that are spread over fewer than ten atoms. The number of empty levels that are passed over is 0 in r²SCAN, 0 in HSE06, and in dielectric-dependent PBE0 0 at rest and 2 in the snapshot. So those four gaps may not all end on the same level. With no empty level passed over in each, and the same filled ones, the gaps would be 3.53, 4.72, 5.44 and 5.18 eV. Our DFT code is version 0.2.0, and VASP is version 6.6.1, in our patched build r10. PET-MAD gives forces in two ways, as the gradient of its energy and by a quicker direct prediction, which needn't agree with it. This cell was quenched with the gradient, and the glasses in the method's own check against measurements with the direct forces. The optical permittivity is from r²SCAN in VASP.", "check_against_measurements": {"summary": "Barriers for holes were compared with 18 photoemission values from three groups, mostly of simple oxides on GaN. A change of insulator within one group's values was 0.63 eV off, against 1.03 eV for predicting no change, but among the metal oxides alone it was hardly better than predicting no change. Barriers for electrons failed the same check (1.6 eV off, no better than no change), and oxynitrides, the interface's own dipole and the other properties are unchecked.", "properties": {"barrier for holes": {"bar": "missed, with an error in a change of 0.63 eV, where 0.5 was allowed and predicting no change gives 1.03", "least_change_taken_as_resolved": "0.65 eV"}}, "failed": {"barrier for electrons": "an error in a change of 1.63 eV, against a bar of 0.50 and 1.60 for predicting no change"}}, "known_limit": "Against 12 measured cases on GaN and SiC, ten of this method's conduction edges were within about 0.8 eV, as often high as low. MgO's was about 3 eV too low, and that of an oxide of Al and Ti 1.5 eV too high. So a change in the barrier for electrons between insulators was no better than predicting none.", "caveats": ["By our own rule, a cell is partly crystallised if its cations' strongest Bragg peak is over half a perfect crystal's. Glassy ones have 0.15 to 0.4 of it, and some lie between.", "The hybrid's gaps of these glasses can miss those of real films by about 2 eV either way. Silica's is 9.9 eV against a measured 8.9 (Afanas'ev and Stesmans, 2000), and MgO's barriers on GaN are 2.3 eV for holes and 0.1 for electrons, against a measured 1.2 and 2.8 (Supardan and colleagues, 2019)."], "quench_ps": 14.1, "partly_crystallised": false, "density_g_cm3": 3.835, "optical_permittivity_zz": 4.079, "gap_ev": {"r2scan": 3.527, "hse06": 4.72, "dielectric_dependent_pbe0": 5.441, "dielectric_dependent_pbe0_with_vibrations": 5.348}, "cations": {"Ba": {"anions_around": 7.143, "median_bond_angstrom": 2.799}, "Ti": {"anions_around": 5.107, "median_bond_angstrom": 1.907}}, "largest_force_left_ev_angstrom": 0.049, "structure_from_learned_potential": {"lattice_angstrom": [[11.325, 0.0, 0.0], [0.0, 11.325, 0.0], [0.0, 0.0, 11.325]], "sites_fractional": [["O", 0.8235, 0.6354, 0.1875], ["Ti", 0.0557, 0.9961, 0.0942], ["Ti", 0.8759, 0.29, 0.3516], ["Ti", 0.0948, 0.3996, 0.4944], ["O", 0.0107, 0.5018, 0.8081], ["O", 0.5783, 0.4535, 0.5833], ["O", 0.3039, 0.6408, 0.2592], ["Ti", 0.2325, 0.5641, 0.1294], ["Ba", 0.37, 0.4258, 0.9054], ["Ti", 0.2697, 0.6203, 0.6113], ["O", 0.1758, 0.7527, 0.5073], ["O", 0.7151, 0.8353, 0.7553], ["Ti", 0.4883, 0.1012, 0.4299], ["Ti", 0.341, 0.3344, 0.5804], ["O", 0.8676, 0.1915, 0.5118], ["O", 0.4411, 0.8442, 0.6789], ["O", 0.059, 0.1429, 0.1616], ["O", 0.5848, 0.3449, 0.8105], ["Ti", 0.6839, 0.7031, 0.844], ["O", 0.7323, 0.1819, 0.6883], ["Ti", 0.7385, 0.0835, 0.5415], ["Ba", 0.3139, 0.8584, 0.3505], ["O", 0.0668, 0.5865, 0.1244], ["O", 0.188, 0.3046, 0.8586], ["O", 0.3196, 0.8735, 0.8955], ["Ti", 0.5561, 0.1873, 0.7275], ["O", 0.9718, 0.9065, 0.7528], ["O", 0.388, 0.6485, 0.4887], ["O", 0.9234, 0.0672, 0.0133], ["Ti", 0.9664, 0.5639, 0.2451], ["O", 0.8394, 0.1974, 0.2316], ["O", 0.992, 0.3318, 0.0124], ["Ti", 0.8688, 0.8238, 0.6839], ["O", 0.5222, 0.4981, 0.339], ["O", 0.7936, 0.9364, 0.5699], ["O", 0.3976, 0.2332, 0.6948], ["Ti", 0.8928, 0.5571, 0.7073], ["O", 0.5481, 0.8022, 0.9139], ["O", 0.6789, 0.1091, 0.3906], ["O", 0.1875, 0.2901, 0.5835], ["O", 0.3624, 0.0944, 0.0465], ["Ti", 0.9171, 0.2086, 0.0855], ["O", 0.3411, 0.0688, 0.448], ["O", 0.2819, 0.418, 0.1369], ["O", 0.9106, 0.4177, 0.2542], ["Ba", 0.5973, 0.7733, 0.5436], ["O", 0.95, 0.4132, 0.5741], ["O", 0.068, 0.5342, 0.379], ["Ba", 0.2406, 0.2309, 0.2625], ["O", 0.2734, 0.6849, 0.7525], ["O", 0.8786, 0.6889, 0.8079], ["Ti", 0.7072, 0.5794, 0.0795], ["O", 0.2801, 0.4248, 0.4278], ["O", 0.8218, 0.9375, 0.3127], ["O", 0.7754, 0.2383, 0.977], ["O", 0.5395, 0.9399, 0.3675], ["O", 0.9613, 0.7243, 0.3373], ["O", 0.0437, 0.2931, 0.3885], ["Ti", 0.0488, 0.6705, 0.4768], ["O", 0.4273, 0.8606, 0.1204], ["O", 0.9756, 0.2357, 0.7578], ["O", 0.3411, 0.4738, 0.6576], ["O", 0.9284, 0.6893, 0.5888], ["O", 0.6785, 0.8268, 0.1992], ["Ti", 0.0415, 0.3491, 0.8621], ["Ti", 0.371, 0.5447, 0.3668], ["Ti", 0.5872, 0.3893, 0.4371], ["Ti", 0.8572, 0.8058, 0.228], ["O", 0.1456, 0.988, 0.9639], ["Ba", 0.7465, 0.0124, 0.8993], ["Ti", 0.5058, 0.1445, 0.1064], ["O", 0.7373, 0.3595, 0.4106], ["Ti", 0.6284, 0.4886, 0.731], ["O", 0.5674, 0.0824, 0.5833], ["Ti", 0.6698, 0.3507, 0.9734], ["O", 0.7941, 0.4155, 0.7284], ["Ba", 0.0852, 0.7309, 0.9097], ["O", 0.4733, 0.1584, 0.2596], ["O", 0.5437, 0.1007, 0.8471], ["Ti", 0.4126, 0.7723, 0.8075], ["O", 0.6947, 0.5235, 0.916], ["O", 0.4714, 0.2762, 0.467], ["O", 0.1984, 0.9336, 0.1707], ["O", 0.6318, 0.0409, 0.1198], ["O", 0.7049, 0.4255, 0.1141], ["O", 0.7266, 0.6139, 0.6826], ["Ti", 0.6694, 0.9855, 0.2741], ["O", 0.2769, 0.6197, 0.9928], ["O", 0.125, 0.5534, 0.5884], ["O", 0.5316, 0.6193, 0.7843], ["Ti", 0.303, 0.9451, 0.0421], ["Ti", 0.8667, 0.2837, 0.6532], ["Ba", 0.2069, 0.0963, 0.7621], ["O", 0.9579, 0.8565, 0.1179], ["O", 0.5317, 0.2871, 0.0371], ["O", 0.7326, 0.7345, 0.9965], ["O", 0.5568, 0.6318, 0.1108], ["Ti", 0.5658, 0.7875, 0.0798]]}, "structure_after_r2scan": {"lattice_angstrom": [[11.451, 0.147, 0.072], [0.147, 11.045, 0.146], [0.072, 0.146, 11.335]], "sites_fractional": [["O", 0.8315, 0.6334, 0.1812], ["Ti", 0.0552, 0.0003, 0.0976], ["Ti", 0.8775, 0.2852, 0.353], ["Ti", 0.0952, 0.3908, 0.4963], ["O", 0.0121, 0.4973, 0.8035], ["O", 0.5878, 0.4825, 0.5701], ["O", 0.3045, 0.6375, 0.2544], ["Ti", 0.2408, 0.5627, 0.1226], ["Ba", 0.3613, 0.4064, 0.8967], ["Ti", 0.2674, 0.6209, 0.607], ["O", 0.1712, 0.7543, 0.5023], ["O", 0.7147, 0.8448, 0.7615], ["Ti", 0.4927, 0.1012, 0.4341], ["Ti", 0.3407, 0.325, 0.5806], ["O", 0.8668, 0.1868, 0.5127], ["O", 0.43, 0.8433, 0.682], ["O", 0.052, 0.1474, 0.1698], ["O", 0.5819, 0.3482, 0.8032], ["Ti", 0.6748, 0.7095, 0.8478], ["O", 0.7285, 0.1796, 0.6859], ["Ti", 0.7372, 0.0797, 0.5431], ["Ba", 0.3198, 0.8587, 0.3491], ["O", 0.0767, 0.5883, 0.1222], ["O", 0.1798, 0.288, 0.8569], ["O", 0.3159, 0.8782, 0.8972], ["Ti", 0.5547, 0.1827, 0.7275], ["O", 0.9692, 0.9093, 0.7495], ["O", 0.3846, 0.6457, 0.4826], ["O", 0.9272, 0.077, 0.0166], ["Ti", 0.9741, 0.5589, 0.2407], ["O", 0.8308, 0.1968, 0.2353], ["O", 0.9897, 0.3391, 0.0111], ["Ti", 0.8672, 0.8224, 0.6873], ["O", 0.5179, 0.4875, 0.3302], ["O", 0.7931, 0.9268, 0.5634], ["O", 0.3939, 0.2227, 0.7007], ["Ti", 0.8906, 0.5556, 0.7096], ["O", 0.5383, 0.7951, 0.9161], ["O", 0.6776, 0.1131, 0.3946], ["O", 0.1874, 0.2823, 0.5893], ["O", 0.3605, 0.1063, 0.0533], ["Ti", 0.9151, 0.2184, 0.0923], ["O", 0.3442, 0.0775, 0.4508], ["O", 0.2842, 0.4105, 0.1302], ["O", 0.9251, 0.4076, 0.2436], ["Ba", 0.5935, 0.7769, 0.5494], ["O", 0.9512, 0.4103, 0.5772], ["O", 0.0695, 0.5288, 0.3774], ["Ba", 0.2367, 0.2236, 0.2615], ["O", 0.2655, 0.6838, 0.7487], ["O", 0.8807, 0.6889, 0.8101], ["Ti", 0.7116, 0.5821, 0.0825], ["O", 0.282, 0.4112, 0.4237], ["O", 0.8261, 0.9451, 0.3055], ["O", 0.7759, 0.2456, 0.9753], ["O", 0.5418, 0.9422, 0.37], ["O", 0.9576, 0.7202, 0.3367], ["O", 0.0435, 0.2833, 0.3955], ["Ti", 0.048, 0.6671, 0.4751], ["O", 0.4279, 0.8689, 0.1215], ["O", 0.9687, 0.2242, 0.7586], ["O", 0.3433, 0.4674, 0.6523], ["O", 0.9299, 0.6859, 0.5905], ["O", 0.6825, 0.8287, 0.2062], ["Ti", 0.0361, 0.3391, 0.8589], ["Ti", 0.3694, 0.5375, 0.3645], ["Ti", 0.5952, 0.3945, 0.4379], ["Ti", 0.8594, 0.807, 0.2267], ["O", 0.1455, 0.997, 0.9671], ["Ba", 0.757, 0.0173, 0.9047], ["Ti", 0.5034, 0.151, 0.1107], ["O", 0.747, 0.3709, 0.4091], ["Ti", 0.6252, 0.495, 0.7244], ["O", 0.5695, 0.069, 0.588], ["Ti", 0.6673, 0.3576, 0.9724], ["O", 0.7906, 0.4155, 0.7272], ["Ba", 0.0826, 0.7294, 0.9083], ["O", 0.4769, 0.1682, 0.2645], ["O", 0.5506, 0.0986, 0.8521], ["Ti", 0.4025, 0.767, 0.8111], ["O", 0.6932, 0.531, 0.9185], ["O", 0.489, 0.2781, 0.4861], ["O", 0.201, 0.9412, 0.1737], ["O", 0.6304, 0.0433, 0.1192], ["O", 0.7049, 0.4242, 0.1156], ["O", 0.7262, 0.6247, 0.6898], ["Ti", 0.6725, 0.9899, 0.2736], ["O", 0.2856, 0.6185, 0.9839], ["O", 0.129, 0.5482, 0.5838], ["O", 0.5258, 0.6209, 0.7797], ["Ti", 0.3016, 0.9543, 0.0423], ["Ti", 0.8644, 0.2805, 0.6525], ["Ba", 0.1924, 0.0811, 0.7475], ["O", 0.9623, 0.8559, 0.1158], ["O", 0.53, 0.294, 0.0347], ["O", 0.7277, 0.7475, 0.9975], ["O", 0.5646, 0.6389, 0.1236], ["Ti", 0.5693, 0.7962, 0.0827]]}, "run_times": ["r²SCAN and HSE06 on the channel's crystal in our DFT code (4 atoms): 11 s on 16 vCPUs (Intel Xeon).", "melt and quench of the insulator on the channel with PET-MAD, 10 runs (289 atoms): 745 to 2,217 s each on 16 vCPUs (AMD EPYC, Intel Xeon).", "r²SCAN relaxation of the stack in our DFT code, 10 runs (379 atoms): 471 to 1,445 s each on 16 vCPUs (AMD EPYC).", "melt, quench and vibrations of the glass with PET-MAD, on its energy's gradient, 6 runs (98 atoms): 2,930 to 3,480 s each on 4 vCPUs (AMD EPYC).", "r²SCAN relaxation of the glass in our DFT code, 6 runs (98 atoms): 187 to 525 s each on 16 vCPUs (AMD EPYC).", "levels of the glass in our DFT code, once with HSE06 and twice with dielectric-dependent PBE0, 6 runs (98 atoms): 296 to 699 s each on 16 vCPUs (AMD EPYC, Intel Xeon)."]}